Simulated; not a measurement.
{"formula": "Ti2Co2Pt", "space_group": "Cmcm", "property": "magnetocrystalline anisotropy and orbital moments", "method": {"name": "r²SCAN with spin–orbit coupling, in the projected form, by second variation, summed by tetrahedra, without the spins' canting", "program": "dft", "known_error": "On 20 ferromagnetic metals in our tests, given their measured structures and orders, it had the measured easy direction for 16 and the anisotropy constant within a factor of two for 10, but another order can reverse its sign. r²SCAN has no unique form for spins that can tilt. On 60 random magnets with small cells, in the DFT code but with smearing, older PAW data and coarser k-meshes, the spin–orbit part in its multicollinear form, which we trust less, differed from the projected form's by a median of 21%, and had the other sign for 6."}, "notes": ["With so heavy an element, second variation can be a third off a self-consistent result.", "The anisotropy is for 0 K, and includes the dipolar energy. We haven't tested the orbital moments against measurements.", "The remaining notes are on the crystal's structure and ground state.", "r²SCAN puts the magnetic metals Cr, Fe and Co too low in energy beside many of their compounds, so one that has been made can seem unstable, most of all where that element is among its competing phases.", "r²SCAN can give a metal moments that are too large, or that the real one lacks, and can choose the wrong order."], "values": {"anisotropy_constant_MJ_per_m3": 0.091, "anisotropy_energy_meV_per_magnetic_atom": 0.019, "easy_axis": "a", "hard_axis": "b", "direction_is_clear_of_the_k_point_error": false, "orbital_moments_μB": {"spins along a": {"Ti": 0.0, "Co": 0.056}, "spins along c": {"Ti": -0.005, "Co": 0.048}}}, "structure": {"cell": {"a": 13.657, "b": 4.575, "c": 4.343}, "sites": [["Ti", "8g", 0.1171, 0.2194, 0.25], ["Co", "8g", 0.2054, 0.6743, 0.25], ["Pt", "4c", 0, 0.7169, 0.25]], "relaxed_in": "r²SCAN", "starting_structure": "a calculated one, made by putting other elements into a structure from the Materials Project or the Crystallography Open Database and relaxing it with the learned potential PET-OMat"}, "ground_state": {"method": "r²SCAN", "program": "dft", "energy_above_hull_meV_per_atom": 54, "magnetic_order": "antiferromagnetic"}, "notes_on_the_results": {"notes": ["In the calculated order, spins are parallel out to 5.06 Å, and opposed in all of the Co–Co pairs at 5.61 Å and in none at 5.83 Å. The real crystal's pattern can be another.", "Spin–orbit coupling is added to the collinear state by second variation. In r²SCAN the spin moments within atomic spheres are Ti ±0.37, Co ±1.31 μB. The magnetic atoms are taken to be those of Co.", "The easiest direction comes out as a. Spins along c cost 0.0193 meV per magnetic atom more, and along b, the hardest, 0.0511. The barrier between the first two is K = 0.091 MJ/m³, to within about 0.098 from the k-points and how they are summed. K is too near its error, so which direction is easier isn't settled.", "In meV per magnetic atom, the energy along c less that along a is made of +0.087 from spin–orbit coupling in second variation with smearing, −0.042 from removing the smearing and −0.026 from the dipolar fields between the atoms (without a sample's shape). Half the change in each element's spin–orbit energy is Ti +0.010, Co +0.017, Pt +0.073. That splits what two elements cause together equally between them, and would add up to the first part if second order were exact.", "Orbital moments are means over a site's atoms, projected on orthogonalised (Löwdin) atomic orbitals, in second variation, and positive where parallel to the atom's spin.", "The dipolar part is summed over the spin density of the run without spin–orbit coupling. It leaves out each atom's field on itself, taking an atom to be all the points that lie nearest to it.", "In its projected form, r²SCAN sees the spin density only along the direction that is being tested, so a tilt of the spins away from that direction has no exchange field. Symmetry lets the spins cant when they lie along some of these directions. The projected form leaves out the energy of that canting, which can exceed the whole anisotropy, and reverse its sign.", "The finest k-mesh has 3,888 points. The directions' energies are summed on it by tetrahedra, which have no smearing but converge more slowly with the k-mesh. The density, the spin and orbital moments and the elements' shares have a Gaussian smearing of 0.1 eV. The PAW data and the cutoff, of 627 eV, are the defaults of the DFT code."]}, "run_times": {"this_property": ["r²SCAN single point (20 atoms, 144 k-points, spin-polarised): 2.1 min on 8 vCPUs (Intel Xeon).", "NumPy and SciPy, dipolar sum over the spin density: 27 s on 8 vCPUs (Intel Xeon).", "r²SCAN single point with force-theorem magnetic anisotropy, continued from the converged state, 2 runs (20 atoms, 144 k-points, spin-polarised): 18 min (1,152-point k-mesh for the non-self-consistent bands) and 33 min (3,888-point k-mesh for the non-self-consistent bands) on 8 vCPUs (Intel Xeon).", "Together these used 7.1 vCPU-hours."]}}